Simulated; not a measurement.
{"material": "amorphous Ge₂₄As₂₀Te₅₆", "family": "selector and phase-change alloys", "design": {"base": "Te", "second": "Ge", "second_percent": 24, "third": "As", "third_percent": 20, "fourth": null, "fourth_percent": 0}, "nominal_atomic_percent": {"As": 20.0, "Ge": 24.0, "Te": 56.0}, "method": "One cell of this glass, which learned potentials quenched from the melt and DFT then relaxed. One cell's values scatter about the glass's. The melts were cooled under a load, which was chosen to bring six trial glasses near their measured densities. So fast a quench leaves more disorder than a real glass has, and the composition may really crystallise or unmix. VASP then calculated the cells in r²SCAN+rVV10 at one k-point, without spin. A learned potential proposes how the ions follow a strain or a field, and directions in which it slides are pinned. That can leave one cell's modulus a fifth too high. The moduli are Voigt's averages, an upper bound. Neighbours are counted within 0.4 Å of the sum of their covalent radii but not across four-membered rings, and their means are over the atoms. The mean bond length averages each kind of bond's median. The formation energy is from the elements' crystals and molecules, with no correction. The electrons' responses are plain r²SCAN's. The spectrum is of independent electrons on a finer mesh, with the empty bands raised by HSE06's shift. Tauc's line is fitted where α is 100,000 to 400,000 per cm. The index is at 1550 nm, from that spectrum alone. The index leaves out the defects' absorption, below the Tauc gap or under 0.25 eV in r²SCAN. A nearly gapless cell's index can be a fifth from the others'.", "check_against_measurements": {"summary": "Against measurements on chalcogenide films and glasses, this method's mean error, and its root-mean-square error in a change, were: density 3% low and 4% (32 cases, and 1 with no value); Young's modulus 14% low and 20% (32 cases); index 7% high and 11% (18 cases); dielectric constant κ 4% high and 24% (8 cases, and 2 with no value); Tauc gap 22% low and 29% (27 cases). Over amorphous materials of all sorts, they were 1% high and 2% for 50 bond lengths, and 1% high and 13% for 53 coordination numbers. Between like materials the Tauc gap did no better than predicting no change. There were too few cases to judge dielectric constant κ. No formation energy or thermal conductivity was compared.", "properties": {"density": {"bar": "met", "least_change_taken_as_resolved": "10%"}, "Young's modulus": {"bar": "missed, with an error in a change of 20%, against a bar of 13% and 44% for predicting no change", "least_change_taken_as_resolved": "22%"}, "refractive index": {"bar": "missed, with an error in a change of 11%, against a bar of 3.5% and 22% for predicting no change", "least_change_taken_as_resolved": "13%"}, "mean bond length": {"bar": "missed, with an error in a change of 2.7% among films, against a bar of 2% and 22% for predicting no change", "least_change_taken_as_resolved": "4%"}, "mean coordination number": {"bar": "missed, with an error in a change of 13% (15% among films), against a bar of 10% and 69% for predicting no change", "least_change_taken_as_resolved": "17%"}}, "failed": {"Tauc gap, between like materials": "an error in a change of 29%, against a bar of 9% and 24% for predicting no change"}}, "atoms_in_the_cell": {"As": 20, "Ge": 24, "Te": 56}, "density_g_per_cm3": 5.262, "youngs_modulus_gpa": 21.706, "mean_coordination": 2.7, "mean_bond_length_angstrom": 2.622, "formation_energy_ev_per_atom": 0.062, "static_dielectric_constant": 21.109, "refractive_index": 4.124, "tauc_gap_ev": 0.645, "bulk_modulus_gpa": 17.892, "shear_modulus_gpa": 8.363, "electronic_dielectric_constant": 14.066, "hse06_gap_between_levels_at_gamma_ev": 0.81, "failures": [], "structure_from_the_learned_potential": {"cubic_cell_side_angstrom": 14.811, "positions_angstrom": {"As": [[3.958, 0.297, 7.849], [10.735, 12.646, 11.368], [5.279, 5.773, 11.595], [10.066, 1.322, 9.518], [7.038, 2.069, 4.359], [6.978, 3.923, 11.772], [8.874, 7.085, 13.192], [12.608, 3.308, 3.163], [2.831, 13.642, 6.184], [12.074, 11.094, 3.204], [6.125, 3.498, 7.877], [10.084, 5.919, 2.525], [2.584, 7.881, 13.419], [3.124, 3.993, 14.648], [7.531, 4.273, 1.329], [2.987, 3.522, 12.192], [12.237, 2.12, 10.463], [12.343, 5.181, 11.872], [4.436, 2.33, 6.494], [13.449, 14.771, 10.725]], "Ge": [[13.442, 5.663, 5.599], [7.72, 14.309, 1.477], [3.77, 6.155, 7.084], [4.222, 6.058, 13.822], [9.666, 11.543, 2.703], [6.821, 7.636, 11.921], [0.679, 11.642, 14.584], [14.616, 13.262, 3.912], [8.773, 7.535, 3.876], [12.07, 8.834, 4.116], [1.462, 10.406, 10.726], [4.187, 14.078, 0.425], [5.13, 11.071, 8.947], [11.102, 12.337, 8.919], [6.264, 4.304, 3.481], [3.569, 11.235, 2.966], [2.097, 1.274, 12.422], [13.376, 0.093, 13.194], [9.041, 9.515, 9.639], [0.696, 6.282, 13.374], [10.212, 6.288, 11.323], [6.54, 12.207, 5.513], [2.469, 10.06, 6.873], [9.07, 10.857, 11.684]], "Te": [[13.122, 7.301, 13.226], [11.869, 1.124, 4.345], [8.846, 14.432, 11.092], [11.9, 7.58, 1.818], [9.012, 11.28, 7.781], [6.639, 11.78, 11.772], [5.981, 2.088, 10.155], [1.954, 13.105, 1.647], [4.415, 0.045, 12.737], [13.762, 9.77, 10.696], [9.023, 2.427, 2.613], [13.503, 5.3, 8.191], [0.875, 0.39, 5.438], [7.829, 9.634, 2.656], [10.306, 8.154, 5.867], [1.268, 10.847, 4.681], [6.155, 2.598, 14.64], [6.908, 6.231, 5.109], [0.029, 3.773, 4.504], [8.248, 2.535, 6.645], [4.568, 13.548, 4.19], [2.458, 3.758, 7.491], [12.954, 2.546, 7.922], [1.092, 0.566, 10.129], [14.409, 8.026, 4.988], [2.452, 11.74, 12.711], [3.05, 8.345, 10.302], [8.787, 4.612, 9.989], [3.005, 6.739, 4.554], [8.657, 13.595, 4.014], [0.884, 4.729, 11.287], [2.726, 8.448, 1.174], [5.874, 9.546, 13.439], [11.052, 14.589, 7.625], [4.791, 1.35, 1.941], [0.525, 1.142, 14.473], [9.859, 9.452, 13.71], [13.224, 10.966, 8.179], [11.129, 1.43, 13.712], [6.821, 8.279, 9.375], [1.58, 7.749, 7.985], [11.082, 7.933, 9.507], [2.225, 11.949, 8.725], [4.988, 9.787, 6.414], [11.917, 4.025, 14.212], [5.893, 12.247, 0.976], [6.183, 13.623, 7.887], [3.637, 4.375, 3.322], [5.691, 7.208, 0.775], [11.028, 4.769, 4.768], [0.807, 4.875, 0.681], [12.438, 12.44, 5.391], [13.075, 12.497, 14.21], [0.052, 9.438, 0.977], [9.669, 12.687, 0.369], [12.876, 14.575, 2.191]]}}, "structure_relaxed_by_dft": {"cubic_cell_side_angstrom": 14.855, "positions_angstrom": {"As": [[4.031, 0.301, 7.918], [10.733, 12.738, 11.37], [5.325, 5.766, 11.686], [10.133, 1.422, 9.497], [7.032, 2.1, 4.381], [7.019, 3.93, 11.902], [8.962, 7.119, 13.249], [12.509, 3.287, 3.16], [2.845, 13.695, 6.285], [12.139, 11.199, 3.157], [6.196, 3.541, 7.995], [10.048, 5.973, 2.453], [2.603, 7.866, 13.47], [3.116, 3.96, 14.636], [7.568, 4.285, 1.319], [2.987, 3.582, 12.135], [12.302, 2.184, 10.485], [12.388, 5.212, 11.856], [4.538, 2.342, 6.573], [13.437, 14.813, 10.721]], "Ge": [[13.417, 5.736, 5.582], [7.678, 14.34, 1.576], [3.791, 6.05, 7.141], [4.231, 6.042, 13.899], [9.708, 11.626, 2.666], [6.86, 7.671, 12.05], [0.636, 11.667, 14.658], [14.686, 13.377, 3.942], [8.756, 7.593, 3.82], [12.101, 8.93, 4.072], [1.503, 10.382, 10.816], [4.143, 14.074, 0.385], [5.291, 11.142, 8.934], [11.139, 12.408, 8.925], [6.28, 4.343, 3.483], [3.531, 11.283, 3.039], [2.147, 1.293, 12.373], [13.384, 0.081, 13.196], [9.057, 9.543, 9.687], [0.685, 6.271, 13.393], [10.238, 6.313, 11.34], [6.579, 12.229, 5.532], [2.585, 9.951, 6.893], [9.042, 10.937, 11.703]], "Te": [[13.169, 7.325, 13.235], [11.825, 1.093, 4.357], [8.855, 14.527, 11.003], [11.92, 7.595, 1.799], [9.05, 11.269, 7.767], [6.586, 11.831, 11.838], [5.99, 2.123, 10.26], [1.884, 13.151, 1.703], [4.474, 0.053, 12.722], [13.841, 9.746, 10.652], [9.017, 2.446, 2.639], [13.544, 5.333, 8.162], [0.961, 0.439, 5.44], [7.839, 9.696, 2.601], [10.334, 8.151, 5.8], [1.303, 10.959, 4.835], [6.226, 2.581, 14.64], [6.949, 6.273, 5.108], [14.758, 3.817, 4.453], [8.278, 2.569, 6.679], [4.568, 13.597, 4.27], [2.464, 3.676, 7.486], [13.043, 2.56, 7.964], [1.047, 0.499, 10.136], [14.385, 8.131, 5.049], [2.484, 11.696, 12.839], [3.02, 8.219, 10.462], [8.79, 4.584, 10.048], [3.037, 6.744, 4.629], [8.717, 13.616, 4.078], [0.771, 4.641, 11.343], [2.719, 8.527, 1.19], [5.933, 9.575, 13.603], [11.092, 14.682, 7.64], [4.788, 1.338, 1.862], [0.553, 1.123, 14.402], [9.912, 9.537, 13.714], [13.256, 11.001, 8.157], [11.143, 1.424, 13.777], [6.85, 8.255, 9.485], [1.658, 7.662, 8.103], [11.099, 7.942, 9.481], [2.355, 11.859, 8.798], [5.109, 9.763, 6.37], [11.93, 4.028, 14.173], [5.872, 12.252, 1.088], [6.25, 13.697, 7.906], [3.651, 4.375, 3.429], [5.694, 7.246, 0.805], [10.971, 4.878, 4.737], [0.831, 4.863, 0.662], [12.451, 12.508, 5.354], [13.086, 12.495, 14.171], [0.038, 9.431, 0.966], [9.675, 12.854, 0.369], [12.998, 14.652, 2.232]]}}, "run_times": ["melt and quench on a learned NEP in LAMMPS, and an anneal on PET-MAD-S 1.6, 6 runs (100 atoms): 844 to 1,467 s each on 4 vCPUs (AMD EPYC, Intel Xeon).", "r²SCAN+rVV10 relaxation in VASP, 6 runs (100 atoms): 432 to 2,055 s each on 16 vCPUs (AMD EPYC, Intel Xeon).", "r²SCAN response to a field in VASP, 4 runs (100 atoms): 2,356 to 4,354 s each on 16 vCPUs (AMD EPYC, Intel Xeon).", "r²SCAN+rVV10 force constants in VASP, 4 runs (100 atoms): 499 to 573 s each on 16 vCPUs (AMD EPYC).", "r²SCAN+rVV10 elastic constants in VASP, 6 runs (100 atoms): 630 to 1,371 s each on 16 vCPUs (AMD EPYC).", "HSE06 levels in VASP, 4 runs (100 atoms): 194 to 281 s each on 16 vCPUs (AMD EPYC).", "r²SCAN optical spectrum in VASP, 4 runs (100 atoms): 412 to 1,567 s each on 16 vCPUs (AMD EPYC)."]}